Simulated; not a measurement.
{"formula": "Au3InTiTe4", "space_group": "P-43m", "property": "dielectric response", "method": {"name": "r²SCAN perturbation theory for the field, and r²SCAN+rVV10 finite displacements for the vibrations, at 0 K", "program": "dft", "known_error": "In our tests against measurements, in r²SCAN, electronic permittivities over 5, in transition metals' compounds, were typically 16% too high (12 crystals), and static ones under 20 in those compounds were 13% off (10, mostly measured at room temperature)."}, "notes": ["In our tests on crystals that have gaps under 1.5 eV and no Pb or Bi, the electronic permittivity was up to 40% off.", "The indices and the reflectance, at normal incidence, hold well below the gap and above the vibrations, and the polarisability is by Clausius and Mossotti's relation.", "Tensors have x along a and y in the plane of a and b, and a Born tensor is that of the atom at its site's listed position, with a row for each direction of the field.", "The listed frequencies are harmonic, at Γ and transverse, with each degenerate set given once. Stability away from Γ wasn't calculated.", "The values leave out spin–orbit coupling.", "The remaining notes are on the crystal's structure and ground state.", "Without spin–orbit coupling, a narrow gap in r²SCAN+rVV10 of a compound of Sb, Te, Hg or Tl can be too wide as well as too narrow."], "caution": "Some of these results are doubtful; see the notes after them.", "values": {"static_permittivity": 15.4, "electronic_permittivity": 12.7, "ionic_permittivity": 2.71, "refractive_index": 3.57, "principal_refractive_indices": [3.568, 3.568, 3.568], "birefringence": 0.0, "reflectance_below_the_gap": 0.316, "electronic_polarisability_Å3_per_formula_unit": 52.9, "static_permittivity_tensor": [[15.4, 0, 0], [0, 15.4, 0], [0, 0, 15.4]], "electronic_permittivity_tensor": [[12.7, 0, 0], [0, 12.7, 0], [0, 0, 12.7]], "born_charges_e": [{"site": "Au", "mean": 0.76, "tensor": [[0.68, 0, 0], [0, 0.8, 0], [0, 0, 0.8]]}, {"site": "In", "mean": 2.7}, {"site": "Ti", "mean": 0.6}, {"site": "Te", "mean": -1.4, "tensor": [[-1.4, -1.18, -1.18], [-1.18, -1.4, -1.18], [-1.18, -1.18, -1.4]]}], "infrared_active_frequencies_cm-1": [33, 71, 103, 133, 262], "permittivity_that_each_adds": [0.33, 0.02, 1.45, 0.75, 0.16], "other_optical_frequencies_cm-1": [23, 112, 126, 165], "highest_polar_longitudinal_frequency_cm-1": 264}, "structure": {"cell": {"a": 6.53}, "sites": [["Au", "3c", 0, 0.5, 0.5], ["In", "1a", 0, 0, 0], ["Ti", "1b", 0.5, 0.5, 0.5], ["Te", "4e", 0.2669, 0.2669, 0.2669]], "relaxed_in": "r²SCAN+rVV10", "starting_structure": "a calculated one from the Open Quantum Materials Database"}, "ground_state": {"method": "r²SCAN+rVV10", "program": "dft", "energy_above_hull_meV_per_atom": 205, "magnetic_order": "none"}, "notes_on_the_results": {"notes": ["The least direct gap is only 1.33 eV in r²SCAN+rVV10, whose gaps are usually too narrow, so the electronic permittivity and the figures that grow with it may be too large. In our tests r²SCAN's ε∞ was 7% above measurement in GaAs, but 29% in Cu₂O, whose band edge has d states.", "Of the 2.71 that the ions add to the mean permittivity, 1.45 comes from the vibration at 103 cm⁻¹ (kinetic energy 45% Te, 28% In and 23% Au), 0.75 from that at 133 cm⁻¹ (63% Te and 21% In) and 0.33 from that at 33 cm⁻¹ (39% Au, 31% In and 27% Te). The polar vibrations' mean frequency, weighted by what each adds and taken over inverse squares, is 75 cm⁻¹.", "The lowest optical vibration's kinetic energy is 80% Au and 20% Te, and the highest one's 80% Ti and 20% Te.", "In this method a strain lowers the structure's energy, so it is mechanically unstable, and these values are for it undistorted."]}, "run_times": {"this_property": ["r²SCAN+rVV10 finite-difference Γ-point phonons with their ground state (9 atoms, 5×5×5 k-mesh): 64 s on 16 vCPUs (Intel Xeon).", "r²SCAN DFPT permittivity and Born charges with their ground state (9 atoms, 5×5×5 k-mesh, further k-points of its own for the field's response): 16 s on 16 vCPUs (Intel Xeon).", "Together these used 21 vCPU-minutes."]}}